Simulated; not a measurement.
{"formula": "Hf2FeCu3Al2", "space_group": "P3m1", "property": "magnetocrystalline anisotropy and orbital moments", "method": {"name": "r²SCAN with spin–orbit coupling, in the projected form, by second variation, summed by tetrahedra", "program": "dft", "known_error": "On 20 ferromagnetic metals in our tests, given their measured structures and orders, it had the measured easy direction for 16 and the anisotropy constant within a factor of two for 10, but another order can reverse its sign. r²SCAN has no unique form for spins that can tilt. On 60 random magnets with small cells, in the DFT code but with smearing, older PAW data and coarser k-meshes, the spin–orbit part in its multicollinear form, which we trust less, differed from the projected form's by a median of 21%, and had the other sign for 6. In the projected form, second variation came within 10% of self-consistent runs for 56 of the 58 of those that had both."}, "notes": ["With so heavy an element, second variation can be a third off a self-consistent result.", "The anisotropy is for 0 K, and includes the dipolar energy. We haven't tested the orbital moments against measurements.", "An element's sites are numbered as they come in the structure.", "The remaining notes are on the crystal's structure and ground state.", "r²SCAN puts the magnetic metals Cr, Fe and Co too low in energy beside many of their compounds, so one that has been made can seem unstable, most of all where that element is among its competing phases.", "r²SCAN can give a metal moments that are too large, or that the real one lacks, and can choose the wrong order."], "caution": "The crystal's structure or ground state is in some doubt; see the notes after the results.", "values": {"anisotropy_constant_MJ_per_m3": 0.38, "anisotropy_energy_meV_per_magnetic_atom": 0.29, "easy_axis": "c", "direction_is_clear_of_the_k_point_error": true, "orbital_moments_μB": {"spins along c": {"Hf1": 0.007, "Hf2": -0.012, "Fe": 0.036, "Cu2": 0.001, "Al1": -0.004}, "spins along a": {"Hf1": -0.01, "Hf2": -0.009, "Fe": 0.036, "Cu2": 0.003, "Al1": -0.005}}}, "structure": {"cell": {"a": 4.158, "c": 8.013}, "sites": [["Hf", "1a", 0, 0, 0], ["Hf", "1b", "1/3", "2/3", 0.4917], ["Fe", "1a", 0, 0, 0.3354], ["Cu", "1a", 0, 0, 0.6605], ["Cu", "1b", "1/3", "2/3", 0.1577], ["Cu", "1b", "1/3", "2/3", 0.8342], ["Al", "1c", "2/3", "1/3", 0.2481], ["Al", "1c", "2/3", "1/3", 0.7518]], "relaxed_in": "r²SCAN", "starting_structure": "a calculated one from the Open Quantum Materials Database"}, "ground_state": {"method": "r²SCAN", "program": "dft", "energy_above_hull_meV_per_atom": 90, "magnetic_order": "antiferromagnetic", "kind_of_order_is_decided_in_this_method": false}, "notes_on_the_results": {"notes": ["In the calculated order, spins are parallel out to 7.20 Å, and opposed in all of the Fe–Fe pairs at 8.01 Å and in none at 8.32 Å. The real crystal's pattern can be another.", "Spin–orbit coupling is added to the collinear state by second variation. In r²SCAN the spin moments within atomic spheres are Hf1 ±0.09, Hf2 ±0.13, Fe ±1.65 μB.", "The easy axis is c. Spins at right angles to it, along a, cost 0.288 meV per magnetic atom more, so K = 0.385 MJ/m³, to within about 0.028 from the k-points and how they are summed.", "In meV per magnetic atom, the energy along a less that along c is made of +0.258 from spin–orbit coupling in second variation with smearing, +0.042 from removing the smearing and −0.012 from the dipolar fields between the atoms (without a sample's shape). Half the change in each element's spin–orbit energy is Hf +0.127, Fe +0.107, Cu +0.020, Al −0.001. That splits what two elements cause together equally between them, and would add up to the first part if second order were exact.", "Orbital moments are means over a site's atoms, projected on orthogonalised (Löwdin) atomic orbitals, in second variation, and positive where parallel to the atom's spin.", "The dipolar part is summed over the spin density of the run without spin–orbit coupling. It leaves out each atom's field on itself, taking an atom to be all the points that lie nearest to it. With touching spheres as the atoms, it would be −0.013 meV per magnetic atom, in place of −0.012.", "In its projected form, r²SCAN sees the spin density only along the direction that is being tested, so a tilt of the spins away from that direction has no exchange field.", "The finest k-mesh has 1,800 points. The directions' energies are summed on it by tetrahedra, which have no smearing but converge more slowly with the k-mesh. The density, the spin and orbital moments and the elements' shares have a Gaussian smearing of 0.1 eV. The PAW data and the cutoff, of 561 eV, are the defaults of the DFT code.", "The remaining notes are on the crystal's structure and ground state.", "The magnetic order is undecided, since the lowest states are too close to rank with confidence."]}, "run_times": {"this_property": ["r²SCAN single point (16 atoms, 225 k-points, spin-polarised): 36 s on 8 vCPUs (Intel Xeon).", "NumPy and SciPy, dipolar sum over the spin density: 6 s on 8 vCPUs (Intel Xeon).", "r²SCAN single point with force-theorem magnetic anisotropy, continued from the converged state (16 atoms, 225 k-points, 1,800-point k-mesh for the non-self-consistent bands, spin-polarised): 8.6 min on 8 vCPUs (Intel Xeon).", "Together these used 74 vCPU-minutes."]}}